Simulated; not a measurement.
{"property": "XPS core-level shifts at a defect", "host": "hafnon, HfSiO₄", "formula": "HfSiO4", "space_group": "I4_1/amd", "defect": "N on a site of O next to a vacancy of O", "symbol": "N_O–v_O(+3)", "charge": 3, "series": ["Core-level shifts of N in hafnon, HfSiO₄", "Core-level shifts of the host's atoms around a guest on a site of O next to a vacancy of O in hafnon, HfSiO₄"], "method": "Every value is calculated by DFT, and not measured, in the plane-wave PAW program VASP 6.6.1. The cell has 180 sites, on a lattice from r²SCAN in our DFT code, with one mean-value k-point, a cutoff of 410 eV and the PAW files Hf_sv_GW, N, O and Si_GW. The start is the lowest state of this charge in an earlier search of many sites, shapes and spins, in r²SCAN and HSE06. Its relaxation is in the meta-GGA r²SCAN, as a closed shell. That state's bonds, charges and core levels are used to choose at most three atoms, within 5.5 Å of the defect. On that structure, r²SCAN, the screened hybrid HSE06 and the GGA PBEsol give each one's binding energy as the difference of two total energies (ΔSCF), without and with a whole core hole. Its electron leaves the cell, the valence electrons relax, and the atoms and the other core electrons are held. The hole has no spin, and there is no spin–orbit coupling. Such an energy holds a constant of the PAW file, so only its shift is given, from a reference in the same supercell. Our own code aligns each cell with the perfect one by its far atoms' core levels, and takes out the potential of a charged defect's images, as Kumagai and Oba's point charges (Phys. Rev. B 89, 195205) in the crystal's calculated static permittivity. Bader charges are from critic2, with the smooth valence density summed in the whole density's basins, so they can differ from all-electron ones. The warm-ups start from neutral atoms' density, which in a charged cell draws a harmless warning from VASP's mixer (BRMIX).", "definitions": "A positive shift is to a higher binding energy. It's that between two peaks of one sample, with one Fermi level, in the limit of few defects. A defect that moves the Fermi level also moves all the peaks together, which isn't counted. A charged defect's own potential is counted, with no screening by free carriers or by a nearby defect of the other sign. The initial-state part is from the Kohn–Sham core level in the ground state, and the screening part is the rest, which is negative where the electrons screen the hole better than at the reference. The final state is the one that an SCF with a closed shell reached, and there are no satellites, widths or intensities. Few atoms lie beside a dilute defect, so a shift doesn't show that its peak could be seen. A small v is a vacancy.", "lab_check": "This method missed its lab check, whose mark was a mean miss of 25%. On 36 shifts of a host's atom with one or two known bonds changed, r²SCAN's mean miss was 0.63 eV, or 56% of the measured shifts' mean size (59% in HSE06 and 52% in PBEsol). Of the 34 that were measured at 0.3 eV or more, it gave 33 the right sign and 1 almost no shift, but it gave the smaller shift of Si–H in silicon the wrong sign. All are lines of O, C, Si, Ge or As, so no metal's line was checked, and none was measured at a lone defect in a bulk crystal. They are of the same bond at a surface, at an interface or in a film, where its strain, screening and charge differ. Our shift was too large in 13 of the 14 where our defect was charged (mostly O–H), and too small in 15 of the 22 where it was neutral. On 6 shifts between two forms of a guest, mostly in heavily doped or implanted samples, r²SCAN's mean miss was 2.55 eV (89%), with every sign right. Most of that miss is from two shifts in SiO₂ between forms of opposite charge, which it made about 2.5 times too large.", "known_error": "In our tests in r²SCAN, a cell about twice as large moved 35 shifts at 16 charged defects by a mean 0.02 eV (1.5% of their mean size) and at most 0.08, and 12 shifts at 6 neutral ones by a mean 0.04 eV (6%) and at most 0.15, at a deep defect in silicon. A cutoff of 600 eV with harder PAW files for the light elements moved 20 shifts by a mean 0.01 eV (0.7%). Like atoms' core levels in the perfect cells differ by up to 0.04 eV, and mostly by under 0.01, so a shift of under 0.1 eV means little. Searching 61 defects again, with three times the random moves, found a lower state at 7 of their 183 stable charges (4%).", "notes": ["In our tests on a few gas molecules, this PAW file for Hf, with its frozen core, made Hf 4f shifts from the HfO₂ molecule's line about 0.3 eV (19%) larger than all-electron ΔSCF's in PySCF."], "lines": [{"line": "N 1s", "atom": "N1", "which": "the defect's own N", "neighbours_in_r²SCAN": "1 O at 1.57 Å, 1 Si at 1.81 Å and 2 Hf at 2.24 to 2.34 Å", "Bader_charge_in_r²SCAN_e": -1.11, "against": "the line of N_O(-1) in the same crystal", "note": "With the hole the lowest empty level lies only 0.14 eV in PBEsol above the highest filled one, at this k-point. So some charge may have fallen towards that hole, or another final state may lie close by, and this shift is less sure.", "shift_eV": {"r²SCAN": 5.38, "HSE06": 5.56, "PBEsol": 5.11}, "agreement_between_methods": "The three methods agree on the sign. They span 0.45 eV, or 8% of their mean size.", "parts_in_r²SCAN_eV": {"initial_state": 5.24, "screening": 0.14}, "alignment_and_images_included_in_r²SCAN_eV": 1.02, "reference_sites_in_r²SCAN": [{"neighbours": "1 Si at 1.64 Å and 2 Hf at 2.02 to 2.14 Å", "Bader_charge_e": -1.89}]}, {"line": "Hf 4f", "atom": "Hf5", "which": "the Hf whose bonds the defect changes most, or one of several such, which is on or near a site of its own, 2.3 Å from the nearest part of the defect", "neighbours_in_r²SCAN": "6 O at 2.02 to 2.31 Å and 1 N at 2.34 Å", "Bader_charge_in_r²SCAN_e": 2.71, "against": "the line of Hf in the perfect crystal", "shift_eV": {"r²SCAN": 1.01, "HSE06": 1.05, "PBEsol": 1.0}, "agreement_between_methods": "The three methods agree on the sign. They span 0.05 eV, or 5% of their mean size.", "parts_in_r²SCAN_eV": {"initial_state": 1.03, "screening": -0.02}, "alignment_and_images_included_in_r²SCAN_eV": 0.73, "reference_sites_in_r²SCAN": [{"neighbours": "8 O at 2.12 to 2.26 Å", "Bader_charge_e": 2.74}]}, {"line": "O 1s", "atom": "O2", "which": "the O whose bonds the defect changes most, or one of several such, which is on or near a site of its own, 1.6 Å from the nearest part of the defect", "neighbours_in_r²SCAN": "1 N at 1.57 Å, 1 Si at 1.72 Å and 1 Hf at 2.16 Å", "Bader_charge_in_r²SCAN_e": -1.09, "against": "the line of O in the perfect crystal", "shift_eV": {"r²SCAN": 2.95, "HSE06": 3.01, "PBEsol": 2.9}, "agreement_between_methods": "The three methods agree on the sign. They span 0.11 eV, or 4% of their mean size.", "parts_in_r²SCAN_eV": {"initial_state": 3.33, "screening": -0.38}, "alignment_and_images_included_in_r²SCAN_eV": 0.74, "reference_sites_in_r²SCAN": [{"neighbours": "1 Si at 1.62 Å and 2 Hf at 2.12 to 2.26 Å", "Bader_charge_e": -1.48}]}], "structure_in_r²SCAN": {"shape": "One N lies 0.48 Å from a 3-fold site of O, with 1 O at 1.57 Å, 1 Si at 1.81 Å and 2 Hf at 2.24 to 2.34 Å. A 3-fold site of O is empty, 2.27 Å from the N. Of the host's other atoms, these have drawn together: Si–O from 3.30 to 1.76 Å. Of the host's other atoms, these have drawn apart: O–Hf from 2.26 to 3.18 Å.", "largest_force_eV_per_Å": 0.03, "triplet_above_the_closed_shell_at_this_structure_and_k_point_eV": 3.54, "nearest_and_most_shifted_atoms": {"columns": "atom, x, y and z (Å from the defect's middle), Bader charge (e), and initial-state shift (eV; Hf 4f, N 1s, O 1s and Si 2p) from its own site in the perfect crystal, or for one of the defect's own atoms from its reference", "rows": ["N1 -0.182 0.477 1.013 -1.11 +5.24", "O2 -1.432 1.108 0.313 -1.09 +3.33", "Si3 0.120 1.678 2.339 +3.14 +1.06", "Hf4 0.335 1.872 -0.657 +2.64 +0.88", "Hf5 0.139 -1.841 0.964 +2.71 +1.03", "O6 0.169 -2.923 -1.074 -1.51 +1.33", "Si7 0.179 -2.385 -2.582 +3.17 +1.16", "O8 0.217 2.932 1.308 -1.48 +0.90", "O9 1.418 -1.515 -3.114 -1.48 +0.58", "O10 2.144 -1.590 0.415 -1.48 +0.86", "O11 -1.066 -1.536 -3.135 -1.48 +0.58", "O12 -1.014 1.580 -2.377 -1.48 +1.30", "O13 -1.856 -1.700 0.436 -1.47 +0.83", "O14 1.396 1.602 -2.494 -1.47 +1.11", "O15 -1.060 1.652 3.452 -1.48 +0.79", "O16 2.285 1.592 -0.181 -1.46 +1.07", "Si17 -2.976 1.455 0.987 +3.18 +1.31", "O18 0.191 3.812 -1.018 -1.44 +1.19", "O19 0.192 -3.485 -3.952 -1.60 +1.72"]}, "references": {"N_O(-1)": "One N lies on a 3-fold site of O, with 1 Si at 1.64 Å and 2 Hf at 2.02 to 2.14 Å."}, "primitive_cell_Å": ["3.2906 3.2906 2.9854", "-3.2906 -3.2906 2.9854", "3.2906 -3.2906 -2.9854"], "supercell_matrix": [[3, 1, 1], [-1, 0, 2], [-2, -3, -2]], "nearest_image_Å": 13.7}, "run_times": ["r²SCAN relaxation in VASP, with core levels and a triplet's single point, 2 runs (179 to 180 atoms): 1,528 to 1,725 s each on 16 vCPUs (AMD EPYC, Intel Xeon).", "r²SCAN relaxation of the perfect cell in VASP, with core levels (180 atoms): 632 s on 16 vCPUs (AMD EPYC).", "r²SCAN single point in VASP, and its Bader charges in critic2, 3 runs (179 to 180 atoms): 389 to 599 s each on 16 vCPUs (AMD EPYC, Intel Xeon).", "r²SCAN single points without a core hole and with each, in VASP, from a semilocal warm-up, 4 runs (179 to 180 atoms): 564 to 2,794 s each on 16 vCPUs (AMD EPYC).", "HSE06 single point without a core hole, in VASP, from a semilocal warm-up, 3 runs (179 to 180 atoms): 1,977 to 2,858 s each on 16 vCPUs (AMD EPYC, Intel Xeon).", "HSE06 single point with a core hole, in VASP, from a semilocal warm-up, 6 runs (179 to 180 atoms): 2,060 to 2,468 s each on 16 vCPUs (AMD EPYC, Intel Xeon).", "PBEsol single points without a core hole and with each, in VASP, from a semilocal warm-up, 4 runs (179 to 180 atoms): 298 to 950 s each on 16 vCPUs (AMD EPYC, Intel Xeon).", "PBEsol single point without a core hole, in VASP, from a semilocal warm-up (180 atoms): 259 s on 16 vCPUs (AMD EPYC)."]}